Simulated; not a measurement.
{"formula": "La2YAu3", "space_group": "Cmmm", "property": "plasma frequency and Fermi velocity", "method": {"name": "r²SCAN", "program": "The DFT code and BoltzTraP2 26.3.1", "known_error": "In our tests on 28 metals, its plasma frequencies missed the measured ones by 13% in the median and were mostly too high, most of all in the magnets Fe and FeSn, at 1.7 and 2.6 times the measured."}, "notes": ["BoltzTraP2 interpolated the bands from 602 irreducible k-points. The sums over the Fermi surface are at 300 K, without spin–orbit coupling. The plasma frequency is Drude's, unscreened. All electrons are taken to have one mean free path λ, which isn't calculated. Correlations that make electrons heavier are left out."], "values": {"plasma_frequency_eV": 4.44, "rms_fermi_velocity_1e5_m_per_s": 5.2, "resistivity_times_mean_free_path_1e-16_ohm_m2": 13.8, "lowest_plasma_frequency_eV": 3.89, "highest_plasma_frequency_eV": 4.93, "resistivity_times_mean_free_path_along_best_axis_1e-16_ohm_m2": 11.9, "resistivity_times_mean_free_path_along_worst_axis_1e-16_ohm_m2": 17.4}, "structure": {"cell": {"a": 5.135, "b": 15.968, "c": 3.728}, "sites": [["La", "4i", 0, 0.3309, 0], ["Y", "2a", 0, 0, 0], ["Au", "2c", 0.5, 0, 0.5], ["Au", "4j", 0, 0.1496, 0.5]], "relaxed_in": "r²SCAN", "starting_structure": "a calculated one from the Alexandria database"}, "ground_state": {"method": "r²SCAN", "program": "dft", "energy_above_hull_meV_per_atom": 64, "magnetic_order": "none"}, "notes_on_the_results": {"notes": ["The plasma frequency is 4.93 eV along c, 4.44 along a and 3.89 along b, with a root mean square of 4.44. On their own k-mesh, these sums have 0.71 states per eV and atom at the Fermi level.", "The resistivity times λ is 11.9 × 10⁻¹⁶ Ω m² along c, 13.2 along a and 17.4 along b, with a harmonic mean of 13.8."]}, "run_times": {"this_property": ["r²SCAN single point with band energies (6 atoms, 288 k-points, bands at 100 k-points): 15 s on 4 vCPUs (AMD EPYC).", "r²SCAN single point with band energies, 4 runs (6 atoms, 288 k-points): from 9 s (bands at 224 k-points) to 15 s (bands at 320 k-points) on 16 vCPUs (AMD EPYC), summing to 46 s.", "BoltzTraP2, band interpolation and Boltzmann transport, 3 runs (6 atoms, 7 bands): from 7 s (100 irreducible k-points) to 8 s (602 irreducible k-points) on 4 vCPUs (Intel Xeon), summing to 22 s.", "Together these used 15 vCPU-minutes."]}}